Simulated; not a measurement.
{"formula": "Ba2TmNbO6", "space_group": "Fm-3m", "property": "point defect", "of": {"defect": "Nb on Tm's site"}, "method": {"name": "HSE06 supercell at one k-point, with the atoms held where r²SCAN left them after a search in PBEsol, and corrected for its size", "program": "VASP 6.6.1, with our DFT code for the band gap and the permittivities, and pydefect 0.10.1 for the correction"}, "notes": ["Where Nb has a partly filled d or f shell, its levels are less sure, since its structures and spins come from semilocal functionals, and a hybrid too can misplace such a shell.", "Each charge's spin was chosen at a k-point that splits degenerate levels, and in PBEsol unless another came close there, so a higher one may be the true one. Only the nearest neighbours are listed, so longer bonds may be left out.", "In such a compound of Nb, HSE06's gap may be too wide as well as too narrow, and the levels' depths err with it.", "The remaining notes are on the crystal's structure and ground state.", "Tm is calculated as trivalent, with its 4f electrons held in the core, so their moment and levels are left out. Its PAW file is pslibrary's, regenerated with an added f projector that was set by agreement with VASP.", "Tm's empty 4f level may really lie below the conduction band, and narrow the gap.", "The gap in r²SCAN is usually too narrow, unless a real 4f level lies inside it."], "caution": "Some of these results are doubtful; see the notes after them.", "structure": {"cell": {"a": 8.396}, "sites": [["Ba", "8c", 0.25, 0.25, 0.25], ["Tm", "4a", 0, 0, 0], ["Nb", "4b", 0.5, 0.5, 0.5], ["O", "24e", 0.2622, 0, 0]], "relaxed_in": "r²SCAN", "starting_structure": "a calculated one from the Materials Project"}, "values": {"host_band_gap_eV": 4.5, "stable_charges": [2, 1, -1], "further_charges_may_be_stable": true, "transition_levels": [{"charges": "+2/+1", "above_valence_band_eV": 3.98, "below_conduction_band_eV": 0.52}, {"charges": "+1/-1", "above_valence_band_eV": 4.04, "below_conduction_band_eV": 0.45}]}, "ground_state": {"method": "r²SCAN", "program": "our DFT code", "energy_above_hull_meV_per_atom": 0, "magnetic_order_without_4f_moments": "none"}, "notes_on_the_results": {"notes": ["Charges from +2 to −4 were calculated, in a supercell of 60 atoms whose images lie 10.3 Å apart. There, at one mean-value k-point, away from Γ, VASP relaxed 24 defect structures with PBEsol, and then, with r²SCAN, the best at each charge that the defect held. A relaxation stops, often at its first step in the second functional, once it is predicted to gain under 4 meV more in the first or 8 meV in the second, and that gain is counted. One that runs out of steps may have up to 50 meV left. The size correction (after Kumagai and Oba) uses a static permittivity of 45.", "VASP then ran HSE06 on eight of the defect's structures and on the perfect cell, with the atoms held. Those are the states that were stable in r²SCAN or might become so, with any other spin that lay lowest in PBEsol but that neither of the two could hold, and the hybrid hasn't tested any other charge. The valence-band top is the perfect cell's highest level, moved by r²SCAN's step from its k-point to the true top, and the gap of 4.5 eV is HSE06's by our DFT code. The 4f electrons of Tm are held in the core, so any band edge, level or trapping that they would bring is left out.", "The study in r²SCAN has these doubts. At a charge of −4, but for the move of the conduction-band bottom to HSE06's, electrons are bound hardly more deeply than in the perfect crystal, if at all, and may lie on the host. So that charge isn't counted. The charge −2 misses being stable by 0.27 eV. But its electron is taken to move with the conduction-band bottom from r²SCAN to HSE06, which adds 0.32 eV, while those at −4 aren't, in much the same structure. So it may be stable, and its energy and levels aren't settled. Whether a charge more negative than −1 is stable isn't known, since that turns on an energy that this method can't give. The hybrid ran only on its structures, so a level beside a charge of −4 isn't settled here either.", "As the Fermi level rises through the gap, the defect's charge goes from +2 to +1, then −1. (+2/+1) lies 3.98 eV above the valence-band top and 0.52 eV below the conduction-band bottom. (+1/−1) lies 4.04 eV above the valence-band top and 0.45 eV below the conduction-band bottom. It takes more than one electron at once, but there the charge 0 lies 0.07 eV higher, so near that a negative U isn't shown.", "Counting from the valence-band top, the study from r²SCAN's energies, in the same gap, has (+2/−1) at 3.96 eV; (−1/−4) at 4.38 eV. Not all of that study's levels are settled.", "At a charge of +2, it has 6 O at 2.03 Å, where Tm had 6 O at 2.20 Å. At a charge of +1, with one unpaired electron and 72% of the atoms' spin on one Nb, it has 6 O at 2.00 to 2.12 Å, where Tm had 6 O at 2.20 Å. At a charge of −1, with three unpaired electrons and 51% of the atoms' spin on one Nb, it has 6 O at 2.13 Å, where Tm had 6 O at 2.20 Å.", "In HSE06 some of the charge is in a band at a charge of −3, so that state is left out.", "These further numbers aren't settled. A state at a charge of −3 isn't counted, since some of the charge is in a band. If it is counted, then by HSE06's own states, at +2, +1, 0, −1, −2, −3 and −4, (−1/−3) lies 0.01 eV below the conduction-band bottom. The energy of so spread an electron depends on the cell. At its one k-point, the perfect crystal's lowest empty level lies 0.12 eV above the conduction-band bottom, and the electron gains up to 0.15 eV by exchange with itself.", "Another form of this crystal is 1 meV per atom lower, so this one may be unstable to a distortion that this supercell can't hold."], "on_the_method": {"known_error": "This sort of defect wasn't checked systematically, but donors' levels deeper than 0.1 eV were 0.3 eV from measured ones on average, and anion vacancies' 0.5 eV."}}, "run_times": {"this_property": ["Our DFT code, r²SCAN single point (10 atoms, 4×4×4 k-mesh): 6 s on 4 vCPUs (AMD EPYC).", "Our DFT code, HSE06 single point (10 atoms, 4×4×4 k-mesh): 11 s on 16 vCPUs (AMD EPYC).", "Our DFT code, r²SCAN single point with band energies (10 atoms, 5×5×5 k-mesh, bands at 4 k-points): 5 s on 4 vCPUs (AMD EPYC).", "Our DFT code, r²SCAN DFPT Γ-point phonons, permittivity and Born charges with their ground state (10 atoms, 4×4×4 k-mesh, 4×4×4 k-mesh for the field's response in a reduced basis, 8×8×8 k-mesh for the sum of the electric susceptibility): 3.4 min on 4 vCPUs (AMD EPYC).", "pydefect, finite-size charge corrections, 37 runs: 2 to 4 s each on 4 vCPUs (AMD EPYC), summing to 1.7 min.", "Its runs, timed or not, include those on the perfect crystal, and the semilocal search for the defect's structures."]}}